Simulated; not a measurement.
{"formula": "C34H20CaO8", "space_group": "P-1", "property": "band gap", "method": {"name": "HSE06, without phonons or spin–orbit coupling, but for the values that name the coupling", "program": "dft", "known_error": "In our tests on 150 semiconductors to which it gave 1 to 4 eV, HSE06 missed the measured gap by 0.3 eV on average, and was up to about 1 eV too narrow in ionic ones."}, "notes": ["Coordinates of k are in the reciprocal axes of the conventional cell."], "values": {"band_gap_eV": 3.35, "gap_type": "indirect", "valence_top_at": "zone-boundary point k = (0.5, 0, 0.5)", "conduction_bottom_at": "zone-boundary point k = (0, 0.5, 0.5)", "least_direct_gap_eV": 3.46, "least_direct_gap_at": "zone-boundary point k = (0.5, 0.5, 0)", "band_gap_with_spin_orbit_eV": 3.35}, "structure": {"cell": {"a": 4.983, "b": 10.962, "c": 15.073, "alpha": 83.25, "beta": 84.5, "gamma": 83.46}, "sites": [["Ca", "1a", 0, 0, 0], ["H", "2i", 0.0302, 0.2736, 0.5174], ["H", "2i", 0.0325, 0.1142, 0.2531], ["H", "2i", 0.0272, 0.3116, 0.8834], ["H", "2i", 0.1261, 0.5634, 0.2536], ["H", "2i", 0.1582, 0.2228, 0.3757], ["H", "2i", 0.3084, 0.8634, 0.2718], ["H", "2i", 0.355, 0.3846, 0.2131], ["H", "2i", 0.3856, 0.1885, 0.055], ["H", "2i", 0.4744, 0.4925, 0.3367], ["H", "2i", 0.4749, 0.7458, 0.4112], ["C", "2i", 0.021, 0.7425, 0.6586], ["C", "2i", 0.022, 0.3735, 0.5084], ["C", "2i", 0.0509, 0.3698, 0.742], ["C", "2i", 0.089, 0.8034, 0.7274], ["C", "2i", 0.0824, 0.5623, 0.5686], ["C", "2i", 0.1023, 0.4319, 0.5771], ["C", "2i", 0.1369, 0.3008, 0.8188], ["C", "2i", 0.1704, 0.6322, 0.6366], ["C", "2i", 0.1907, 0.3546, 0.6585], ["C", "2i", 0.3109, 0.756, 0.7752], ["C", "2i", 0.3681, 0.8158, 0.8531], ["C", "2i", 0.3703, 0.2176, 0.8142], ["C", "2i", 0.4013, 0.5896, 0.682], ["C", "2i", 0.4162, 0.2664, 0.6535], ["C", "2i", 0.4697, 0.6499, 0.7508], ["C", "2i", 0.4746, 0.1514, 0.8982], ["C", "2i", 0.491, 0.7995, 0.2691], ["O", "2i", 0.2145, 0.9015, 0.8815], ["O", "2i", 0.2844, 0.8938, 0.103], ["O", "2i", 0.3066, 0.1472, 0.9684], ["O", "2i", 0.4095, 0.2306, 0.1104]], "relaxed_in": "r²SCAN+rVV10", "starting_structure": "a measured one from the Crystallography Open Database"}, "ground_state": {"method": "r²SCAN+rVV10", "program": "dft", "energy_above_hull_meV_per_atom": 184, "band_gap_eV": 2.74, "magnetic_order": "none"}, "notes_on_the_results": {"notes": ["Spin–orbit coupling doesn't change the gap in r²SCAN on this structure, and so is taken not to change HSE06's."]}, "run_times": {"this_property": ["HSE06 single point with band energies (63 atoms, 8 k-points, bands at 4 k-points): 41 s on 32 vCPUs (AMD EPYC).", "r²SCAN single point, 2 runs (63 atoms): 15 s (16 k-points) and 27 s (56 k-points) on 16 vCPUs (AMD EPYC).", "r²SCAN single point with band energies, 2 runs (63 atoms, 16 k-points): 32 s (bands at 59 k-points) and 32 s (bands at 52 k-points) on 16 vCPUs (AMD EPYC).", "r²SCAN+SOC single point with band energies (63 atoms, 16 k-points, with a search for the band edges over many further k-points): 49 s on 16 vCPUs (AMD EPYC).", "Together these used 63 vCPU-minutes.", "Of these, the runs added for a study of the band edges with spin–orbit coupling (methods run: r²SCAN, r²SCAN+SOC) used 41 vCPU-minutes.", "A calculation may also rest on runs that weren't added for it."]}}